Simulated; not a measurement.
{"formula": "CuZn2InS4", "space_group": "I-42m", "property": "point defect", "of": {"defect": "Tb on In's site"}, "method": {"name": "HSE06 supercell at one k-point, with the atoms held where r²SCAN left them after a search in PBEsol, and corrected for its size, with the 4f electrons of Tb held in the core, as many as Tb³⁺ has", "program": "VASP 6.6.1, with our DFT code for the band gap and the permittivities, and pydefect 0.10.1 for the correction", "known_error": "This sort of defect wasn't checked systematically, but donors' levels deeper than 0.1 eV were 0.3 eV from measured ones on average, and anion vacancies' 0.5 eV; any level at which the 4f shell of Tb gains or loses an electron is missing, and so is any charge that needs one."}, "notes": ["Charges from +2 to −2 were calculated, in a supercell of 48 atoms whose images lie 10.2 Å apart. There, at one mean-value k-point, away from Γ, VASP relaxed twelve defect structures with PBEsol, and then, with r²SCAN, the best at each charge that the defect held. A relaxation stops, often at its first step in the second functional, once it is predicted to gain under 4 meV more in the first or 8 meV in the second, and that gain is counted. One that runs out of steps may have up to 50 meV left. The size correction (after Kumagai and Oba) uses a static permittivity of 9.5 to 9.8 by axis.", "VASP then ran HSE06 on one of the defect's structures and on the perfect cell, with the atoms held. Those are the states that were stable in r²SCAN or might become so, and the hybrid hasn't tested any other charge. The valence-band top is the perfect cell's highest level, moved by r²SCAN's step from its k-point to the true top, and the gap of 2.0 eV is HSE06's by our DFT code.", "The 4f electrons of Tb are held in the core, so any band edge, level or trapping that they would bring is left out.", "An electron that might trap itself beside it wasn't sought. Only the nearest neighbours are listed, so longer bonds may be left out.", "The remaining notes are on the crystal's structure and ground state.", "r²SCAN puts Cu's and Ag's filled d levels too high, so such a compound's gap is typically 0.6 to 1.1 eV too narrow, and can close."], "values": {"host_band_gap_eV": 2.04, "stable_charges": [0], "transition_levels": []}, "structure": {"cell": {"a": 5.454, "c": 10.958}, "sites": [["Cu", "2a", 0, 0, 0], ["Zn", "4d", 0, 0.5, 0.25], ["In", "2b", 0, 0, 0.5], ["S", "8i", 0.2362, 0.2362, 0.1286]], "relaxed_in": "r²SCAN", "starting_structure": "a calculated one from the Materials Project"}, "ground_state": {"method": "r²SCAN", "program": "our DFT code", "energy_above_hull_meV_per_atom": 5, "magnetic_order": "none"}, "notes_on_the_results": {"notes": ["The defect is neutral at every Fermi level, with no level found in the gap. No positive state was found to be stable in the gap. No negative state was found to be stable in the gap.", "Counting from the valence-band top, the study from r²SCAN's energies, in the same gap, has no level in the gap.", "At a charge of 0, it has 4 S at 2.59 Å, where In had 4 S at 2.48 Å."]}, "run_times": {"this_property": ["Our DFT code, r²SCAN single point (8 atoms, 75 k-points): 5 s on 4 vCPUs (Intel Xeon 6975P-C).", "Our DFT code, HSE06 single point (8 atoms, 5×5×5 k-mesh): 33 s on 16 vCPUs (AMD EPYC).", "Our DFT code, r²SCAN single point with band energies (8 atoms, 147 k-points, bands at 4 k-points): 5 s on 4 vCPUs (Intel Xeon 6975P-C).", "Our DFT code, r²SCAN DFPT Γ-point phonons, permittivity and Born charges with their ground state (8 atoms, 147 k-points, further k-points of its own for the field's response): 79 s on 4 vCPUs (Intel Xeon 6975P-C).", "pydefect, finite-size charge corrections, 10 runs: 2 s each on 4 vCPUs (Intel Xeon), summing to 20 s.", "Its runs, timed or not, include those on the perfect crystal, and the semilocal search for the defect's structures."]}}